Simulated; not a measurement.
{"formula": "MgSb2O4", "space_group": "P4_2/mbc", "property": "large polarons", "method": {"name": "r²SCAN, by Fröhlich's model and Feynman's solution of it, from the band masses, the Born charges and the vibrations at Γ", "program": "dft", "known_error": "In our tests on six simple semiconductors and halides, the electrons' coupling lay within 20% of the value that follows from measurements in five (listed by Devreese, arXiv:cond-mat/0004497) and was half of it in CuCl (whose measured phonon we took from memory), and holes, edges of d or f bands and compounds of Pb, Bi or Po weren't tested."}, "notes": ["Spin–orbit coupling is left out. Where an edge is made of the levels of Sb, other than s levels, it can change that carrier's mass severalfold, and the other values change with the mass.", "Masses are in electron masses, at the polar phonons' energy from each band edge, and α is the Fröhlich coupling. The model leaves out short-range forces, which can trap a carrier whatever its α.", "The remaining notes are on the crystal's structure and ground state.", "The gap in r²SCAN is typically 20 to 30% too narrow, by our tests."], "values": {"electron_frohlich_coupling": 2.49, "electron_polaron_binding_meV": 144, "electron_polaron_mass_m_e": 2.1, "hole_frohlich_coupling": 3.12, "hole_polaron_binding_meV": 182, "hole_polaron_mass_m_e": null, "mean_longitudinal_polar_phonon_meV": 56}, "structure": {"cell": {"a": 8.506, "c": 5.957}, "sites": [["Mg", "4d", 0, 0.5, 0.25], ["Sb", "8h", 0.1651, 0.1751, 0], ["O", "8g", 0.1773, 0.6773, 0.25], ["O", "8h", 0.1341, 0.4002, 0]], "relaxed_in": "r²SCAN", "starting_structure": "a calculated one from the Materials Project"}, "ground_state": {"method": "r²SCAN", "program": "dft", "energy_above_hull_meV_per_atom": 0, "magnetic_order": "none"}, "notes_on_the_results": {"notes": ["ε∞ is 4.20 and ε₀ is 9.07, and 1/ε∞ − 1/ε₀, as a mean over directions, is 0.127. The longitudinal polar modes that screen most lie between 15 and 90 meV. One mean stands for them only roughly.", "Electrons, at Γ: the conductivity mass is 1.0, and α uses ⟨√m⟩² = 1.4. Summed over the polar modes, α is 2.49, and with a mean phonon of 56 meV the length √(ħ/2mω) is 6.9 Å. The polaron is bound by 144 meV, and its mass is 2.1. With the band's anisotropy, the coupling adds to the polaron's mass, to first order, as α = 3.75 would in a round band. By direction and band, the masses run from about 0.34 to 4.7 or more, so one mass stands for them only roughly. The band is no ellipsoid, and by a rough estimate its warping could change the polaron's mass by a tenth to a fifth.", "Holes, at Γ: the conductivity mass is 2.3, and α uses ⟨√m⟩² = 2.2, over 2 bands. Summed over the polar modes, α is 3.12, and with a mean phonon of 56 meV the length √(ħ/2mω) is 5.5 Å. The polaron is bound by 182 meV, and its mass is 4.9. With the band's anisotropy, the coupling adds to the polaron's mass, to first order, as α = 3.48 would in a round band. The bands' mixing, which is left out, would make the polaron heavier. By direction and band, the masses run from about 0.66 to 12 or more, so one mass stands for them only roughly. So heavy a carrier, with so short a length, may really be a small polaron, which this model doesn't describe. The band is no ellipsoid, and by a rough estimate its warping could change the polaron's mass by over a fifth. So the polaron's mass counts as no value.", "Each band within 0.12 eV of an edge is calculated out to 0.4 Å⁻¹ from it, and interpolated smoothly between the calculated directions. The conductivity mass is from the carriers' mean squared speed in those bands, by Boltzmann's weights. Their kT is set to two fifths of the phonons' energy, so that a parabolic band's current would be carried at that energy.", "For the coupling and the range of masses, a band is taken as a parabola in each direction, which understates α and the polaron's mass where it flattens further out. Where it doesn't reach the phonons' energy, the parabola is fitted where it comes nearest to that, and is rough. In the coupling, a split-off band counts by its Boltzmann factor at 300 K, or is left out if it's over 0.04 eV away and flat in some direction. A polaron's mass is the conductivity mass times the factor that Feynman's whole solution gives for the ellipsoid that best fits its band."]}, "run_times": {"this_property": ["r²SCAN DFPT Γ-point phonons, permittivity and Born charges with their ground state (28 atoms, 54 k-points, further k-points of its own for the field's response): 5.7 min on 4 vCPUs (AMD EPYC 9R45).", "r²SCAN single point with band energies (28 atoms, 24 k-points, bands at 49 k-points): 15 s on 16 vCPUs (AMD EPYC).", "Together these used 27 vCPU-minutes."]}}